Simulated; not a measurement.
{"formula": "VN", "space_group": "Fm-3m", "property": "magnetic moments under pressure", "method": {"name": "r²SCAN, from cells of slightly less and more volume with the shape and atoms relaxed, at 0 K", "program": "dft", "known_error": "In our tests of r²SCAN on three strongly magnetic metals, the net moment's fall with pressure was within 12% of the measured one in two of them, but three times too small in YFe₂, and in 29 crystals whose d ln m/d ln V was 1 or more, another meta-GGA found no magnetic order in half, and typically differed by a factor of two in the rest."}, "notes": ["r²SCAN can give V, Cr or Mn moments that are too large, or that the real metal lacks, and may then make it far too soft. In one test, on ten metals in which a third or more of the atoms were of those elements and had at least 1 μB, three bulk moduli were 24 to 43% below the measured ones, and the rest within 18%.", "The remaining notes are on the crystal's structure and ground state.", "A real form can lie above another if it is made at high pressure or temperature. DFT can also misrank two forms, as r²SCAN puts rutile above anatase, and hcp Co above bcc.", "r²SCAN can give a metal moments that are too large, or that the real one lacks, and can choose the wrong order."], "caution": "Some of these results are doubtful; see the notes after them.", "structure": {"cell": {"a": 4.148}, "sites": [["V", "4a", 0, 0, 0], ["N", "4b", 0.5, 0.5, 0.5]], "relaxed_in": "r²SCAN", "starting_structure": "a measured one from the Crystallography Open Database"}, "values": {"log_moment_slope_with_log_volume": 1.91, "hydrostatic_bulk_modulus_GPa": 270}, "measured": ["The measured bulk modulus is 267.7 GPa, from elastic constants by acoustic microscopy, on a single-crystal film (quoted by Cañas and Ambacher, arXiv:2609.18365, 2026).", "Crystals usually soften as they warm, so a modulus that is measured at room temperature tends to lie below the true one at 0 K.", "Measured on VN (Fm-3m): bulk modulus 268 GPa (single crystal, film, Voigt-Reuss-Hill average of measured single-crystal elastic constants).", "Measured on VN (B1, Fm-3m): bulk modulus 268 GPa (film on MgO substrate, may not reflect bulk value)."], "ground_state": {"method": "r²SCAN", "program": "dft", "energy_above_hull_meV_per_atom": 132, "magnetic_order": "antiferromagnetic"}, "notes_on_the_results": {"notes": ["With 2% less and more volume (steps of 0.02 in ln V), and the shape and atoms relaxed, in the same magnetic order, the pressure changes by +5.61 and −5.18 GPa, which is a bulk modulus of 270 GPa.", "The integral of the spin density's size, which is 0.68 μB per atom, changes by −3.93% when squeezed and by +3.72% when stretched, so d ln m/d ln V is 1.91.", "Its elastic constants didn't settle whether the structure is mechanically stable, and these results are for it with its symmetry kept.", "The remaining notes are on the crystal's structure and ground state.", "The crystal lies 132 meV per atom above another structure of this formula, one from the Materials Project in space group P-6m2.", "In its magnetic order, a distortion strains the crystal by up to 2.0%, which is averaged out in the structure that is given."]}, "run_times": {"this_property": ["r²SCAN relaxation in a fixed cell, 5 runs (4 atoms, 5,632 k-points, spin-polarised, 1 step): 8 to 21 s each on 16 vCPUs (AMD EPYC), summing to 59 s."]}}